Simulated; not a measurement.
{"formula": "Hg2P2O7·2H2O", "space_group": "P-1", "property": "Seebeck coefficient against doping and temperature", "of": {"carriers": "holes"}, "method": {"name": "Boltzmann equation at a constant relaxation time, on r²SCAN's bands with spin–orbit coupling", "program": "The DFT code and BoltzTraP2 26.3.1", "known_error": "In our only tests with gaps over 1 eV in r²SCAN, on three oxides and TiCoSb, whose gaps reach 2.2 eV, it fell short of all 14 measured coefficients, typically by a third."}, "notes": ["BoltzTraP2 interpolated the bands from 121 k-points that symmetry leaves distinct, and misses further points near the edges by about 1 meV.", "Each mass is that of one parabolic band with as many holes and the same conductivity or Seebeck coefficient.", "The values without an axis are for grains of all orientations side by side. In so low a symmetry the axes are the conductivity's principal ones, which are found anew at each doping and temperature.", "While one sign of carrier conducts, the coefficient depends on how the relaxation time changes with energy, and not on its length. The second set of values has scattering in proportion to the density of states, which in doped crystals missed measurements by more, nearly always falling short, and sometimes had the wrong sign.", "The highest power factor is sought among the dopings of 10¹⁷ to 10²¹ per cm³ that give the coefficient the carriers' own sign, and leave the Fermi level within 0.5 eV of the gap.", "Doping only moves the Fermi level in the static crystal's bands, which is crude at 10²¹ per cm³. Phonon drag and polarons are left out, and whether the crystal can be so doped or so heated isn't calculated.", "The remaining notes are on the crystal's structure and ground state.", "The gap in r²SCAN is typically 20 to 30% too narrow, by our tests."], "caution": "Some of these results are doubtful; see the notes after them.", "structure": {"cell": {"a": 6.949, "b": 7.444, "c": 7.968, "alpha": 84.65, "beta": 75.13, "gamma": 72.69}, "sites": [["Hg", "2i", 0.1938, 0.2275, 0.0246], ["Hg", "2i", 0.2571, 0.6398, 0.255], ["H", "2i", 0.1737, 0.279, 0.5143], ["H", "2i", 0.189, 0.1088, 0.6444], ["H", "2i", 0.2051, 0.0384, 0.3721], ["H", "2i", 0.4246, 0.9646, 0.2493], ["P", "2i", 0.2244, 0.5351, 0.6875], ["P", "2i", 0.3306, 0.7965, 0.86], ["O", "2i", 0.0072, 0.4321, 0.2269], ["O", "2i", 0.1171, 0.1725, 0.555], ["O", "2i", 0.1622, 0.7646, 0.018], ["O", "2i", 0.2718, 0.4866, 0.4975], ["O", "2i", 0.2746, 0.7331, 0.694], ["O", "2i", 0.2783, 0.9738, 0.2605], ["O", "2i", 0.3109, 0.0068, 0.8211], ["O", "2i", 0.3613, 0.3874, 0.7841], ["O", "2i", 0.4526, 0.315, 0.1316]], "relaxed_in": "r²SCAN", "starting_structure": "a measured one from the Crystallography Open Database"}, "values": {"net_doping_per_cm3": [1e+18, 1e+19, 1e+20, 1e+21], "seebeck_coefficient_microvolt_per_K": {"300 K": [746, 548, 348, 140], "600 K": [771, 573, 374, 169], "900 K": [794, 595, 397, 195]}, "seebeck_coefficient_with_scattering_by_density_of_states_microvolt_per_K": {"300 K": [750, 551, 352, 146], "600 K": [774, 575, 376, 171], "900 K": [794, 595, 396, 194]}, "seebeck_coefficient_by_axis_microvolt_per_K": {"best conducting": {"300 K": [748, 550, 350, 142], "600 K": [766, 568, 368, 161], "900 K": [783, 584, 385, 181]}, "second": {"300 K": [741, 543, 343, 134], "600 K": [780, 581, 382, 182], "900 K": [810, 612, 414, 215]}, "third": {"300 K": [741, 542, 343, 142], "600 K": [795, 597, 398, 201], "900 K": [837, 639, 441, 245]}}, "conductivity_over_relaxation_time_1e18_per_ohm_m_s": {"300 K": [0.0031, 0.031, 0.31, 3.0], "600 K": [0.0024, 0.024, 0.23, 2.1], "900 K": [0.0018, 0.018, 0.18, 1.6]}, "conductivity_over_relaxation_time_by_axis_1e18_per_ohm_m_s": {"best conducting": {"300 K": [0.0065, 0.065, 0.65, 6.3], "600 K": [0.0048, 0.048, 0.48, 4.4], "900 K": [0.0035, 0.035, 0.35, 3.1]}, "second": {"300 K": [0.0025, 0.025, 0.25, 2.3], "600 K": [0.0019, 0.019, 0.18, 1.7], "900 K": [0.0015, 0.015, 0.15, 1.4]}, "third": {"300 K": [0.00045, 0.0045, 0.045, 0.41], "600 K": [0.00036, 0.0036, 0.036, 0.34], "900 K": [0.00032, 0.0032, 0.032, 0.31]}}, "fermi_level_below_the_valence_band_top_eV": {"300 K": [-0.18, -0.12, -0.06, 0.01], "600 K": [-0.39, -0.27, -0.15, -0.02], "900 K": [-0.62, -0.44, -0.26, -0.07]}, "conductivity_mass_in_electron_masses": {"300 K": [8.9, 8.9, 9.0, 9.5], "600 K": [12, 12, 12, 13], "900 K": [16, 16, 16, 17]}, "seebeck_mass_in_electron_masses": {"300 K": [7.1, 7.1, 6.9, 5.5], "600 K": [4.3, 4.3, 4.2, 3.6], "900 K": [3.4, 3.4, 3.4, 3.1]}, "highest_power_factor_over_relaxation_time_1e10_W_per_m_K2_s": {"300 K": 6.5, "600 K": 6.3, "900 K": 6.1}, "doping_at_that_power_factor_per_cm3": {"300 K": 6e+20, "600 K": 7e+20, "900 K": 1e+21}, "seebeck_coefficient_at_that_power_factor_microvolt_per_K": {"300 K": 194, "600 K": 197, "900 K": 198}, "gap_of_these_bands_eV": 2.55}, "ground_state": {"method": "r²SCAN", "program": "dft", "energy_above_hull_meV_per_atom": 5, "magnetic_order": "none"}, "notes_on_the_results": {"notes": ["The holes are so heavy that they may hop rather than move in bands, which the calculation assumes.", "The bands have a gap of 2.55 eV, against a gap of 2.58 eV without spin–orbit coupling.", "Within 0.3 eV of their top, the valence bands have maxima at the zone-boundary point k = (0.5, 0, 0) (one valley), at the zone-boundary point k = (0, 0.5, 0) (one valley, 0.12 eV lower), at the zone-boundary point k = (0.5, 0.5, 0.5) (one valley, 0.13 eV lower) and at a point near k = (0.2, 0.52, 0.31) (2 valleys, 0.26 eV lower). Here k is in the reciprocal axes of the conventional cell. Valleys with a barrier of under 15 meV between them count as one."]}, "run_times": {"this_property": ["r²SCAN+SOC single point with band energies, 3 runs (34 atoms, 36 k-points): from 46 s (bands at 7 k-points) to 2.2 min (bands at 61 k-points) on 16 vCPUs (Intel Xeon), summing to 4.7 min.", "BoltzTraP2, band interpolation and Boltzmann transport (34 atoms, 13 bands, 121 irreducible k-points): 7 s on 4 vCPUs (AMD EPYC).", "BoltzTraP2, band interpolation and search for valleys (34 atoms, 13 bands, 121 irreducible k-points): 4 s on 4 vCPUs (AMD EPYC).", "Together these used 75 vCPU-minutes."]}}